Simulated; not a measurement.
{"formula": "Y3Mg3Zn8", "space_group": "Immm", "property": "electric field gradients and quadrupole couplings", "method": {"name": "r²SCAN", "program": "dft", "known_error": "In our tests on 74 crystals, 83 quadrupole couplings of various elements lay typically 10% from the measured ones, and within 25% four times in five, though small ones can be far off."}, "notes": ["The gradients are for atoms at rest. Vzz is the tensor's principal value of largest size. A coupling is the size of eQVzz/h, for the isotope's tabulated quadrupole moment Q (Stone, IAEA, INDC(NDS)-0833, 2021). A site's number counts its element's sites in the structure's order."], "caution": "Some of these results are doubtful; see the notes after them.", "structure": {"cell": {"a": 4.387, "b": 9.144, "c": 13.353}, "sites": [["Y", "2a", 0, 0, 0], ["Y", "4i", 0, 0, 0.2932], ["Mg", "2d", 0.5, 0, 0.5], ["Mg", "4h", 0, 0.206, 0.5], ["Zn", "8l", 0, 0.2715, 0.1458], ["Zn", "8l", 0, 0.3652, 0.3349]], "relaxed_in": "r²SCAN", "starting_structure": "a calculated one from the Alexandria database"}, "values": {"sites": {"Y1": {"Vzz_1e21_V_per_m2": -4.5, "asymmetry": 0.15}, "Y2": {"Vzz_1e21_V_per_m2": 3.74, "asymmetry": 0.64}, "Mg1": {"Vzz_1e21_V_per_m2": -0.62, "asymmetry": 0.74, "isotope": "25Mg", "quadrupole_coupling_size_MHz": 2.99, "highest_NQR_line_MHz": 0.827}, "Mg2": {"Vzz_1e21_V_per_m2": -0.89, "asymmetry": 0.44, "isotope": "25Mg", "quadrupole_coupling_size_MHz": 4.28, "highest_NQR_line_MHz": 1.24}, "Zn1": {"Vzz_1e21_V_per_m2": 2.73, "asymmetry": 0.56, "Vzz_axis": "at 77° to its shortest bond (to Zn)", "isotope": "67Zn", "quadrupole_coupling_size_MHz": 8.05, "highest_NQR_line_MHz": 2.29}, "Zn2": {"Vzz_1e21_V_per_m2": 2.42, "asymmetry": 0.39, "Vzz_axis": "towards a neighbouring Zn", "isotope": "67Zn", "quadrupole_coupling_size_MHz": 7.13, "highest_NQR_line_MHz": 2.08}}}, "ground_state": {"method": "r²SCAN", "program": "dft", "energy_above_hull_meV_per_atom": 16, "magnetic_order": "none"}, "notes_on_the_results": {"notes": ["At Y1, Y2, Mg1 and Mg2, a coarser mesh of k-points may change the gradient by up to a quarter, or by 0.04 × 10²¹ V/m² where it is small."]}, "run_times": {"this_property": ["r²SCAN single point with electric field gradients, 2 runs (14 atoms): 10 s (324 k-points) and 18 s (675 k-points) on 16 vCPUs (AMD EPYC)."]}}